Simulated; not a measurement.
{"material": "amorphous Zr₀.₉Be₀.₁O₁.₉ on GaN", "family": "amorphous insulators on GaN and silicon carbide", "design": {"channel": "GaN", "host": "Zr", "guest": "Be", "share": 0.1, "nitrogen": 0}, "what": "one cell of amorphous Zr₀.₉Be₀.₁O₁.₉", "formula": "Be4Zr32O68", "method": "Quenched from the melt with the learned potential PET-MAD, which also gave the vibrations, and relaxed with its cell in r²SCAN (our DFT code). The gap with vibrations is from one snapshot, so its difference from the gap at rest is noisy. A gap is at Γ. It passes over one filled level for every 20 anions, and up to as many empty ones that are spread over fewer than ten atoms. The optical permittivity is from r²SCAN in VASP.", "check_against_measurements": {"summary": "Barriers for holes were compared with 18 photoemission values from three groups, mostly of simple oxides on GaN. A change of insulator within one group's values was 0.63 eV off, against 1.03 eV for predicting no change, but among the metal oxides alone it was hardly better than predicting no change. Barriers for electrons failed the same check (1.6 eV off, no better than no change), and oxynitrides, the interface's own dipole and the other properties are unchecked.", "properties": {"barrier for holes": {"bar": "missed, with an error in a change of 0.63 eV, where 0.5 was allowed and predicting no change gives 1.03", "least_change_taken_as_resolved": "0.65 eV"}}, "failed": {"barrier for electrons": "an error in a change of 1.63 eV, against a bar of 0.50 and 1.60 for predicting no change"}}, "known_limit": "Against 12 measured cases on GaN and SiC, ten of this method's conduction edges were within about 0.8 eV, as often high as low. MgO's was about 3 eV too low, and that of an oxide of Al and Ti 1.5 eV too high. So a change in the barrier for electrons between insulators was no better than predicting none.", "caveats": ["By our own rule, a cell is partly crystallised if its cations' strongest Bragg peak is over half a perfect crystal's. Glassy ones have 0.15 to 0.4 of it, and some lie between.", "The hybrid's gaps of these glasses can miss those of real films by about 2 eV either way. Silica's is 9.9 eV against a measured 8.9 (Afanas'ev and Stesmans, 2000), and MgO's barriers on GaN are 2.3 eV for holes and 0.1 for electrons, against a measured 1.2 and 2.8 (Supardan and colleagues, 2019)."], "quench_ps": 13.8, "partly_crystallised": false, "density_g_cm3": 5.185, "optical_permittivity_zz": 4.459, "gap_ev": {"r2scan": 4.022, "hse06": 5.075, "dielectric_dependent_pbe0": 5.598, "dielectric_dependent_pbe0_with_vibrations": 5.269}, "cations": {"Be": {"anions_around": 3.5, "median_bond_angstrom": 1.555}, "Zr": {"anions_around": 6.594, "median_bond_angstrom": 2.132}}, "largest_force_left_ev_angstrom": 0.022, "structure_from_learned_potential": {"lattice_angstrom": [[10.91, 0.0, 0.0], [0.0, 10.91, 0.0], [0.0, 0.0, 10.91]], "sites_fractional": [["O", 0.9372, 0.2164, 0.6284], ["O", 0.5811, 0.5614, 0.31], ["O", 0.8007, 0.974, 0.0721], ["O", 0.9955, 0.4496, 0.4505], ["O", 0.3279, 0.1839, 0.6463], ["O", 0.9057, 0.0007, 0.5607], ["Zr", 0.6529, 0.362, 0.5248], ["Zr", 0.5059, 0.1879, 0.7101], ["Zr", 0.2832, 0.0545, 0.5137], ["O", 0.3878, 0.1079, 0.1462], ["Zr", 0.9848, 0.3985, 0.6419], ["O", 0.271, 0.0055, 0.9696], ["O", 0.2434, 0.2143, 0.2907], ["Zr", 0.8224, 0.1055, 0.7346], ["Zr", 0.5182, 0.5463, 0.1075], ["O", 0.4886, 0.3581, 0.4188], ["Zr", 0.27, 0.7748, 0.6173], ["O", 0.2066, 0.3616, 0.0001], ["O", 0.885, 0.7499, 0.1148], ["O", 0.6197, 0.5474, 0.5741], ["Zr", 0.8622, 0.8774, 0.9197], ["Zr", 0.1445, 0.9665, 0.836], ["Zr", 0.5595, 0.8633, 0.6998], ["O", 0.8991, 0.4112, 0.0268], ["O", 0.9584, 0.9928, 0.8065], ["O", 0.0637, 0.3787, 0.2022], ["Zr", 0.2109, 0.4826, 0.1455], ["O", 0.0591, 0.1361, 0.0952], ["O", 0.3977, 0.4085, 0.1878], ["O", 0.1546, 0.6092, 0.6], ["Be", 0.8643, 0.6948, 0.2589], ["O", 0.6444, 0.1605, 0.5651], ["O", 0.5232, 0.3701, 0.6917], ["O", 0.7451, 0.7587, 0.314], ["Zr", 0.078, 0.7747, 0.1284], ["O", 0.3732, 0.5322, 0.5706], ["Zr", 0.4079, 0.524, 0.3866], ["O", 0.801, 0.2227, 0.1353], ["O", 0.404, 0.2272, 0.8665], ["Be", 0.2461, 0.4918, 0.6167], ["O", 0.3691, 0.6359, 0.2125], ["O", 0.2704, 0.9757, 0.3396], ["O", 0.132, 0.6108, 0.0071], ["Zr", 0.8478, 0.86, 0.462], ["Zr", 0.4302, 0.2409, 0.2748], ["Zr", 0.7777, 0.595, 0.7155], ["Be", 0.6639, 0.1838, 0.1501], ["O", 0.0478, 0.8651, 0.9672], ["O", 0.9631, 0.5705, 0.7294], ["O", 0.799, 0.4184, 0.637], ["Zr", 0.1264, 0.5926, 0.8242], ["O", 0.4546, 0.7093, 0.4413], ["Zr", 0.4552, 0.0696, 0.9757], ["Zr", 0.0903, 0.6135, 0.4154], ["O", 0.7335, 0.9371, 0.7825], ["O", 0.1729, 0.363, 0.5928], ["O", 0.9637, 0.7426, 0.3656], ["O", 0.0391, 0.9427, 0.2228], ["O", 0.532, 0.8961, 0.2923], ["O", 0.1942, 0.9479, 0.6487], ["O", 0.4127, 0.7358, 0.7217], ["O", 0.552, 0.9268, 0.0384], ["Zr", 0.2464, 0.2941, 0.7839], ["Zr", 0.1155, 0.302, 0.389], ["O", 0.4692, 0.5409, 0.9331], ["O", 0.115, 0.1358, 0.4878], ["O", 0.6231, 0.695, 0.7576], ["O", 0.1359, 0.162, 0.8416], ["O", 0.2498, 0.8482, 0.1494], ["Zr", 0.7321, 0.3099, 0.9485], ["Zr", 0.4789, 0.5519, 0.7442], ["O", 0.4372, 0.1245, 0.4284], ["O", 0.225, 0.7501, 0.4293], ["O", 0.7285, 0.4833, 0.8681], ["O", 0.2807, 0.4941, 0.7714], ["O", 0.8551, 0.557, 0.2222], ["O", 0.6557, 0.8811, 0.5259], ["Zr", 0.8663, 0.3754, 0.239], ["O", 0.7772, 0.9902, 0.3272], ["O", 0.0703, 0.3885, 0.8123], ["Zr", 0.0381, 0.2845, 0.9819], ["O", 0.954, 0.2145, 0.3259], ["Zr", 0.8001, 0.5827, 0.0329], ["O", 0.7514, 0.3621, 0.3787], ["O", 0.6745, 0.2015, 0.8021], ["O", 0.5931, 0.1999, 0.0321], ["O", 0.604, 0.1567, 0.2718], ["O", 0.2258, 0.4688, 0.3586], ["Zr", 0.6682, 0.8632, 0.159], ["Zr", 0.9102, 0.0726, 0.2089], ["Zr", 0.5955, 0.0333, 0.4165], ["Zr", 0.2135, 0.039, 0.1648], ["O", 0.8835, 0.2131, 0.885], ["Be", 0.9906, 0.1131, 0.5467], ["O", 0.8396, 0.6997, 0.8826], ["O", 0.493, 0.009, 0.7917], ["O", 0.8059, 0.7059, 0.5576], ["O", 0.673, 0.4399, 0.0952], ["O", 0.1731, 0.7666, 0.786], ["Zr", 0.3564, 0.8117, 0.3043], ["O", 0.4156, 0.92, 0.5638], ["Zr", 0.6344, 0.678, 0.4405], ["O", 0.646, 0.689, 0.085], ["O", 0.1163, 0.6261, 0.2316]]}, "structure_after_r2scan": {"lattice_angstrom": [[11.199, -0.083, -0.195], [-0.083, 10.89, -0.227], [-0.195, -0.227, 10.626]], "sites_fractional": [["O", 0.9372, 0.2211, 0.6273], ["O", 0.5753, 0.5614, 0.3062], ["O", 0.8004, 0.9659, 0.07], ["O", 0.9947, 0.4473, 0.4359], ["O", 0.328, 0.1962, 0.6439], ["O", 0.9068, 0.0073, 0.5568], ["Zr", 0.6581, 0.3593, 0.5198], ["Zr", 0.5042, 0.1973, 0.7095], ["Zr", 0.2822, 0.0564, 0.5149], ["O", 0.3873, 0.1009, 0.1481], ["Zr", 0.9832, 0.4018, 0.6375], ["O", 0.2668, 0.0067, 0.9662], ["O", 0.2478, 0.208, 0.2967], ["Zr", 0.8212, 0.1097, 0.7278], ["Zr", 0.5199, 0.5375, 0.1105], ["O", 0.4909, 0.3603, 0.4225], ["Zr", 0.2737, 0.7815, 0.6224], ["O", 0.2107, 0.3586, 0.9971], ["O", 0.8909, 0.7414, 0.1233], ["O", 0.6229, 0.5449, 0.5658], ["Zr", 0.8586, 0.8797, 0.9114], ["Zr", 0.1345, 0.9682, 0.8335], ["Zr", 0.5582, 0.8643, 0.7002], ["O", 0.8948, 0.4097, 0.0364], ["O", 0.9531, 0.9939, 0.802], ["O", 0.0709, 0.3711, 0.1915], ["Zr", 0.2151, 0.4861, 0.1464], ["O", 0.0562, 0.1303, 0.0889], ["O", 0.3975, 0.4031, 0.1905], ["O", 0.1595, 0.6088, 0.6016], ["Be", 0.8656, 0.6947, 0.2653], ["O", 0.6544, 0.1627, 0.5641], ["O", 0.5322, 0.3754, 0.6951], ["O", 0.7453, 0.7565, 0.3158], ["Zr", 0.0763, 0.7709, 0.1242], ["O", 0.3719, 0.5286, 0.5744], ["Zr", 0.4082, 0.523, 0.3884], ["O", 0.8002, 0.2197, 0.1409], ["O", 0.4058, 0.2295, 0.869], ["Be", 0.2464, 0.491, 0.6185], ["O", 0.3607, 0.6301, 0.2112], ["O", 0.2741, 0.9738, 0.3377], ["O", 0.1373, 0.6101, 0.0054], ["Zr", 0.8437, 0.8592, 0.4658], ["Zr", 0.4295, 0.2366, 0.2802], ["Zr", 0.7766, 0.595, 0.7168], ["Be", 0.6656, 0.1873, 0.1554], ["O", 0.0404, 0.8603, 0.9623], ["O", 0.9629, 0.5784, 0.724], ["O", 0.8027, 0.4203, 0.6328], ["Zr", 0.1273, 0.5988, 0.8183], ["O", 0.4561, 0.7071, 0.4456], ["Zr", 0.4549, 0.0696, 0.9747], ["Zr", 0.0898, 0.6151, 0.4161], ["O", 0.7319, 0.9398, 0.7767], ["O", 0.167, 0.3654, 0.5866], ["O", 0.9634, 0.7442, 0.3802], ["O", 0.0423, 0.9437, 0.2233], ["O", 0.5304, 0.8891, 0.2889], ["O", 0.1932, 0.9531, 0.6488], ["O", 0.4139, 0.7416, 0.731], ["O", 0.5519, 0.926, 0.0313], ["Zr", 0.2449, 0.2976, 0.7931], ["Zr", 0.1229, 0.2998, 0.3901], ["O", 0.4688, 0.5399, 0.9311], ["O", 0.1164, 0.1341, 0.4896], ["O", 0.6216, 0.6949, 0.7539], ["O", 0.1333, 0.1662, 0.8385], ["O", 0.2459, 0.8435, 0.1458], ["Zr", 0.7342, 0.3063, 0.9523], ["Zr", 0.4799, 0.5565, 0.7447], ["O", 0.4443, 0.1206, 0.4378], ["O", 0.2278, 0.7484, 0.4293], ["O", 0.734, 0.4805, 0.8681], ["O", 0.2771, 0.4948, 0.7737], ["O", 0.8499, 0.5554, 0.2334], ["O", 0.6493, 0.883, 0.5248], ["Zr", 0.8779, 0.3772, 0.248], ["O", 0.774, 0.9889, 0.3222], ["O", 0.0677, 0.3945, 0.8125], ["Zr", 0.0383, 0.287, 0.9862], ["O", 0.9613, 0.2131, 0.3283], ["Zr", 0.7958, 0.5804, 0.037], ["O", 0.7522, 0.3576, 0.3729], ["O", 0.6761, 0.2027, 0.7989], ["O", 0.5951, 0.1947, 0.0318], ["O", 0.6015, 0.1594, 0.274], ["O", 0.2271, 0.4702, 0.3585], ["Zr", 0.6641, 0.8622, 0.1566], ["Zr", 0.9135, 0.0687, 0.2072], ["Zr", 0.601, 0.0364, 0.4143], ["Zr", 0.2128, 0.0353, 0.1603], ["O", 0.8839, 0.2137, 0.8854], ["Be", 0.9933, 0.1181, 0.5446], ["O", 0.832, 0.6993, 0.8851], ["O", 0.4975, 0.0171, 0.7871], ["O", 0.7993, 0.7121, 0.5648], ["O", 0.6674, 0.4373, 0.0912], ["O", 0.1775, 0.7741, 0.7879], ["Zr", 0.3558, 0.8092, 0.3063], ["O", 0.4037, 0.9152, 0.5655], ["Zr", 0.6335, 0.6816, 0.4418], ["O", 0.6445, 0.685, 0.0858], ["O", 0.1098, 0.6233, 0.231]]}, "run_times": ["r²SCAN and HSE06 on the channel's crystal in our DFT code (4 atoms): 11 s on 16 vCPUs (Intel Xeon).", "melt, quench and vibrations of the glass with PET-MAD, 6 runs (104 atoms): 882 to 2,017 s each on 4 vCPUs (AMD EPYC, Intel Xeon).", "r²SCAN relaxation of the glass in our DFT code, 6 runs (104 atoms): 118 to 495 s each on 16 vCPUs (AMD EPYC, Intel Xeon).", "levels of the glass in our DFT code, once with HSE06 and twice with dielectric-dependent PBE0, 6 runs (104 atoms): 211 to 685 s each on 16 vCPUs (AMD EPYC, Intel Xeon).", "melt and quench of the insulator on the channel with PET-MAD, 10 runs (284 atoms): 765 to 1,782 s each on 16 vCPUs (AMD EPYC, Intel Xeon).", "r²SCAN relaxation of the stack in our DFT code, 10 runs (374 atoms): 392 to 800 s each on 16 vCPUs (AMD EPYC, Intel Xeon)."]}